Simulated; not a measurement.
{"series": "H_ad in monolayer WSe₂", "what_changes": "the biaxial strain", "about": "These values are gathered from the members' own records, and the series may have further members that aren't given here. A pair of members is compared in the methods that have both. The methods disagree on it if two put it in opposite orders, each by more than any stated margin, and it's otherwise too close to tell if one is within that margin. Signs are counted likewise. A percentage is null where the mean size is within the margin. Agreement between methods doesn't show that they're right.", "quantities": [{"quantity": "the neutral defect's formation energy, with every element from its own phase, in eV", "methods_and_checks": ["Plane-wave DFT, of single defects or pairs in free-standing monolayers, in cells of 72 to 252 sites at Γ, with no spin–orbit coupling. Each charge's lowest shape and spin was searched for, and charged cells are corrected to a lone defect. HSE06, r²SCAN+rVV10 and rev-vdW-DF2 are relaxed on their own lattices. The screened hybrid, whose exact exchange follows the sheet's screening, is a single point on HSE06's structure. X_Y is X on a site of Y, v a vacancy, ad an adatom and i an interstitial. The levels missed their lab check, by about 15% of the gap against 12 that were measured on substrates, and ordered those no better than chance. HSE06's type of doping was right in 24 of 26 cases. No formation energy was checked against a measurement."], "members": [{"member": "-2%", "note": "At the charge 0 the same atoms were 0.5 eV lower as another defect, in HSE06, which isn't counted.", "HSE06": 2.05, "r²SCAN+rVV10": 1.98, "rev-vdW-DF2": 1.95}, {"member": "0%", "note": "At the charge 0 the same atoms were 0.6 eV lower as another defect, in HSE06, which isn't counted.", "HSE06": 2.03, "r²SCAN+rVV10": 1.97, "rev-vdW-DF2": 1.95}, {"member": "+2%", "note": "At the charge 0 the same atoms were 0.7 eV lower as another defect, in HSE06, which isn't counted.", "HSE06": 1.97, "r²SCAN+rVV10": 1.93, "rev-vdW-DF2": 1.93}, {"member": "+4%", "note": "The defect overlaps its images, so this value depends on the cell's size. In r²SCAN+rVV10 it moves by +0.16 eV from Γ to the zone's boundary. At the charge 0 the same atoms were 0.6 eV lower as another defect, in HSE06, which isn't counted.", "HSE06": 1.76, "r²SCAN+rVV10": 1.65, "rev-vdW-DF2": 1.63}], "agreement": {"margin": 0.1, "all methods": {"on_each_member's_sign": {"agree": 4, "disagree": 0}, "on_each_pair's_order": {"agree": 3, "disagree": 0, "too_close_to_tell": 3}}, "r²SCAN+rVV10 against HSE06": {"on_each_member's_sign": {"agree": 4, "disagree": 0}, "on_each_pair's_order": {"agree": 3, "disagree": 0, "too_close_to_tell": 3}, "mean_difference": -0.07, "mean_absolute_difference_as_percent_of_the_mean_size": 3.6, "mean_absolute_difference_in_changes_between_members_as_percent_of_their_mean_size": 23.7}, "rev-vdW-DF2 against HSE06": {"on_each_member's_sign": {"agree": 4, "disagree": 0}, "on_each_pair's_order": {"agree": 3, "disagree": 0, "too_close_to_tell": 3}, "mean_difference": -0.0875, "mean_absolute_difference_as_percent_of_the_mean_size": 4.5, "mean_absolute_difference_in_changes_between_members_as_percent_of_their_mean_size": 31.2}}}, {"quantity": "the (+1/0) level, in eV above the middle of each method's own gap", "methods_and_checks": ["Plane-wave DFT, of single defects or pairs in free-standing monolayers, in cells of 72 to 252 sites at Γ, with no spin–orbit coupling. Each charge's lowest shape and spin was searched for, and charged cells are corrected to a lone defect. HSE06, r²SCAN+rVV10 and rev-vdW-DF2 are relaxed on their own lattices. The screened hybrid, whose exact exchange follows the sheet's screening, is a single point on HSE06's structure. X_Y is X on a site of Y, v a vacancy, ad an adatom and i an interstitial. The levels missed their lab check, by about 15% of the gap against 12 that were measured on substrates, and ordered those no better than chance. HSE06's type of doping was right in 24 of 26 cases. No formation energy was checked against a measurement."], "members": [{"member": "-2%", "note": "HSE06's gap is 2.15 eV. At the charge +1 the same atoms were 1.0 eV lower as another defect, in r²SCAN+rVV10's rough search, which isn't counted. At the charge 0 the same atoms were 0.5 eV lower as another defect, in HSE06, which isn't counted.", "HSE06": -0.23, "screened hybrid": -0.26, "r²SCAN+rVV10": -0.26, "rev-vdW-DF2": -0.22}, {"member": "0%", "note": "HSE06's gap is 2.08 eV. At the charge +1 the same atoms were 1.0 eV lower as another defect, in r²SCAN+rVV10's rough search, which isn't counted. At the charge 0 the same atoms were 0.6 eV lower as another defect, in HSE06, which isn't counted.", "HSE06": -0.12, "screened hybrid": -0.14, "r²SCAN+rVV10": -0.13, "rev-vdW-DF2": -0.13}, {"member": "+2%", "note": "HSE06's gap is 1.79 eV. At the charge +1 the same atoms were 0.8 eV lower as another defect, in r²SCAN+rVV10's rough search, which isn't counted. At the charge 0 the same atoms were 0.7 eV lower as another defect, in HSE06, which isn't counted.", "HSE06": 0.12, "screened hybrid": 0.1, "r²SCAN+rVV10": 0.11, "rev-vdW-DF2": 0.12}, {"member": "+4%", "note": "HSE06's gap is 1.49 eV. The defect overlaps its images, so this value depends on the cell's size. In r²SCAN+rVV10 it moves by +0.16 eV from Γ to the zone's boundary. At the charge +1 the same atoms were 0.7 eV lower as another defect, in r²SCAN+rVV10's rough search, which isn't counted. At the charge 0 the same atoms were 0.6 eV lower as another defect, in HSE06, which isn't counted.", "HSE06": 0.16, "screened hybrid": 0.15, "r²SCAN+rVV10": 0.05, "rev-vdW-DF2": 0.06}], "agreement": {"margin": 0.1, "all methods": {"on_each_member's_sign": {"agree": 2, "disagree": 0, "too_close_to_tell": 2}, "on_each_pair's_order": {"agree": 4, "disagree": 0, "too_close_to_tell": 2}}, "screened hybrid against HSE06": {"on_each_member's_sign": {"agree": 3, "disagree": 0, "too_close_to_tell": 1}, "on_each_pair's_order": {"agree": 5, "disagree": 0, "too_close_to_tell": 1}, "mean_difference": -0.02, "mean_absolute_difference_as_percent_of_the_mean_size": 12.7, "mean_absolute_difference_in_changes_between_members_as_percent_of_their_mean_size": 4.3}, "r²SCAN+rVV10 against HSE06": {"on_each_member's_sign": {"agree": 3, "disagree": 0, "too_close_to_tell": 1}, "on_each_pair's_order": {"agree": 5, "disagree": 0, "too_close_to_tell": 1}, "mean_difference": -0.04, "mean_absolute_difference_as_percent_of_the_mean_size": 25.4, "mean_absolute_difference_in_changes_between_members_as_percent_of_their_mean_size": 22.7}, "rev-vdW-DF2 against HSE06": {"on_each_member's_sign": {"agree": 3, "disagree": 0, "too_close_to_tell": 1}, "on_each_pair's_order": {"agree": 4, "disagree": 0, "too_close_to_tell": 2}, "mean_difference": -0.025, "mean_absolute_difference_as_percent_of_the_mean_size": 19.0, "mean_absolute_difference_in_changes_between_members_as_percent_of_their_mean_size": 24.1}}}, {"quantity": "the (0/-1) level, in eV above the middle of each method's own gap", "methods_and_checks": ["Plane-wave DFT, of single defects or pairs in free-standing monolayers, in cells of 72 to 252 sites at Γ, with no spin–orbit coupling. Each charge's lowest shape and spin was searched for, and charged cells are corrected to a lone defect. HSE06, r²SCAN+rVV10 and rev-vdW-DF2 are relaxed on their own lattices. The screened hybrid, whose exact exchange follows the sheet's screening, is a single point on HSE06's structure. X_Y is X on a site of Y, v a vacancy, ad an adatom and i an interstitial. The levels missed their lab check, by about 15% of the gap against 12 that were measured on substrates, and ordered those no better than chance. HSE06's type of doping was right in 24 of 26 cases. No formation energy was checked against a measurement."], "members": [{"member": "-2%", "note": "HSE06's gap is 2.15 eV. At the charge 0 the same atoms were 0.5 eV lower as another defect, in HSE06, which isn't counted.", "HSE06": 0.6, "screened hybrid": 0.61, "r²SCAN+rVV10": 0.58, "rev-vdW-DF2": 0.47}, {"member": "0%", "note": "HSE06's gap is 2.08 eV. At the charge 0 the same atoms were 0.6 eV lower as another defect, in HSE06, which isn't counted.", "HSE06": 0.68, "screened hybrid": 0.69, "r²SCAN+rVV10": 0.66, "rev-vdW-DF2": 0.49}, {"member": "+2%", "note": "HSE06's gap is 1.79 eV. At the charge 0 the same atoms were 0.7 eV lower as another defect, in HSE06, which isn't counted. At the charge -1 the same atoms were 0.4 eV lower as another defect, in r²SCAN+rVV10's rough search, which isn't counted.", "HSE06": 0.87, "screened hybrid": 0.88, "r²SCAN+rVV10": 0.84, "rev-vdW-DF2": 0.66}, {"member": "+4%", "note": "HSE06's gap is 1.49 eV. The defect overlaps its images, so this value depends on the cell's size. In r²SCAN+rVV10 it moves by +0.21 eV from Γ to the zone's boundary. At the charge 0 the same atoms were 0.6 eV lower as another defect, in HSE06, which isn't counted. At the charge -1 the same atoms were 0.5 eV lower as another defect, in r²SCAN+rVV10's rough search, which isn't counted.", "HSE06": 0.83, "screened hybrid": 0.83, "r²SCAN+rVV10": 0.72, "rev-vdW-DF2": 0.72}], "agreement": {"margin": 0.1, "all methods": {"on_each_member's_sign": {"agree": 4, "disagree": 0}, "on_each_pair's_order": {"agree": 3, "disagree": 0, "too_close_to_tell": 3}}, "screened hybrid against HSE06": {"on_each_member's_sign": {"agree": 4, "disagree": 0}, "on_each_pair's_order": {"agree": 4, "disagree": 0, "too_close_to_tell": 2}, "mean_difference": 0.0075, "mean_absolute_difference_as_percent_of_the_mean_size": 1.0, "mean_absolute_difference_in_changes_between_members_as_percent_of_their_mean_size": 3.1}, "r²SCAN+rVV10 against HSE06": {"on_each_member's_sign": {"agree": 4, "disagree": 0}, "on_each_pair's_order": {"agree": 3, "disagree": 0, "too_close_to_tell": 3}, "mean_difference": -0.045, "mean_absolute_difference_as_percent_of_the_mean_size": 6.0, "mean_absolute_difference_in_changes_between_members_as_percent_of_their_mean_size": 29.2}, "rev-vdW-DF2 against HSE06": {"on_each_member's_sign": {"agree": 4, "disagree": 0}, "on_each_pair's_order": {"agree": 4, "disagree": 0, "too_close_to_tell": 2}, "mean_difference": -0.16, "mean_absolute_difference_as_percent_of_the_mean_size": 21.5, "mean_absolute_difference_in_changes_between_members_as_percent_of_their_mean_size": 37.5}}}]}